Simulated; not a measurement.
{"formula": "K2Tl3InBr6", "space_group": "C2/m", "property": "effective masses", "method": {"name": "r²SCAN+rVV10 without spin–orbit coupling or phonons, as the bare bands' conductivity masses, averaged over each edge's carriers at 300 K", "program": "The DFT code and BoltzTraP2 26.3.1", "known_error": "In our tests against HSE06 with spin–orbit coupling, r²SCAN's mean masses were 8% off for the electrons of 12 semiconductors and 13% off for the holes of nine, which were mostly too light."}, "notes": ["A carrier's mass is the harmonic mean over directions.", "The distance to the next band is the least at one k-point, among the states within 0.1 eV of the edge.", "Spin–orbit coupling on its heavy atoms can change the masses markedly.", "Values are capped at 50 mₑ. A heavier mass is only rough, and the interpolation's noise can make it far too light.", "Coordinates of k are in the reciprocal axes of the conventional cell.", "The remaining notes are on the crystal's structure and ground state.", "Without spin–orbit coupling, the gap in r²SCAN+rVV10 of a halide of Tl or Pb is typically about 10% too narrow.", "With spin–orbit coupling a gap in r²SCAN+rVV10 is usually too narrow, so it needn't be nearer the real one than the gap without."], "structure": {"cell": {"a": 20.283, "b": 4.631, "c": 9.337, "beta": 103.44}, "sites": [["K", "4i", 0.3331, 0, 0.1658], ["Tl", "2a", 0, 0, 0], ["Tl", "4i", 0.3339, 0, 0.6663], ["In", "2c", 0, 0, 0.5], ["Br", "4i", 0.167, 0, 0.5897], ["Br", "4i", 0.1682, 0, 0.0806], ["Br", "4i", 0.4971, 0, 0.2504]], "relaxed_in": "r²SCAN+rVV10", "starting_structure": "a calculated one from the Alexandria database"}, "values": {"electron_mass_mₑ": 0.42, "electron_masses_by_direction_mₑ": {"along b": 0.3, "along c": 0.31, "normal to the bc plane": 1.4}, "electron_density_of_states_mass_mₑ": 0.93, "effective_density_of_conduction_states_at_300_K_per_cm3": 2.2e+19, "conduction_bottom_at": "zone-boundary point k = (0.5, 0.5, 0)", "distance_to_the_next_conduction_band_eV": 0.41, "hole_mass_mₑ": 0.58, "hole_masses_by_direction_mₑ": {"along c": 0.38, "along b": 0.4, "normal to the bc plane": "over 50"}, "hole_density_of_states_mass_mₑ": 1.8, "effective_density_of_valence_states_at_300_K_per_cm3": 6.2e+19, "valence_top_at": "near k = (0, 0.5, 0)", "distance_to_the_next_valence_band_eV": 1.05}, "ground_state": {"method": "r²SCAN+rVV10", "program": "dft", "energy_above_hull_meV_per_atom": 31, "magnetic_order": "none"}, "notes_on_the_results": {"notes": ["The valence band comes within 0.02 eV of its top at the zone-boundary point k = (0.5, 0.5, 0) too.", "Holes, whose edge lies at a point near k = (0, 0.5, 0): 0.38 mₑ along c, 0.40 along b and 100 normal to the bc plane, with a harmonic mean of 0.58. Their band comes within 0.02 eV of that edge at the zone-boundary point k = (0.5, 0.5, 0), where the gap counts as direct. Their density-of-states mass, with all bands and valleys, is 1.83 mₑ. At the edge's own wavevector, the next band lies 1.17 eV lower. Among the states within 0.1 eV of the edge, that vertical distance falls to about 1.05 eV."]}, "run_times": {"this_property": ["r²SCAN+rVV10 single point with band energies, 6 runs (12 atoms, 24 k-points): from 7 s (bands at 246 k-points) to 39 s (bands at 320 k-points) on 16 vCPUs, summing to 2.0 min.", "BoltzTraP2, band interpolation and Boltzmann transport (12 atoms, 3 bands, 781 irreducible k-points): 24 s on 4 vCPUs (AMD EPYC).", "Together these used 34 vCPU-minutes."]}}